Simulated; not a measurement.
{"formula": "LaRuAl", "space_group": "Pnma", "property": "relaxed structure and formation energy", "method": {"name": "r²SCAN", "program": "dft", "known_error": "On alloys and other crystals with few anions or none in our tests, it missed measured formation enthalpies by 0.05 eV per atom and volumes by 1.5% on average. Its competing phases and elements may have used any of our builds. Put on one zero, their energies agreed within 0.13 meV per atom in nine of ten, but about one magnetic run in fifty ended in another state."}, "notes": ["A learned potential took the relaxation's first steps, and DFT finished it. No distortion of lower symmetry was looked for, except any that an order of spins or orbitals brings, so the crystal may be unstable against one.", "The hull is built from a list of measured and predicted phases of these elements, in the same method. Most of those were relaxed by a learned potential and then loosely by DFT, which in a few left the potential's cell as it was.", "In our tests the cohesive energies of 22 transition metals missed by 0.4 eV per atom on average, and a compound carries its elements' errors in proportion.", "The states at the Fermi level are averaged over about 0.1 eV.", "The formation energy is relative to double hcp La, hcp Ru and fcc Al."], "structure": {"cell": {"a": 7.221, "b": 4.026, "c": 8.53}, "sites": [["La", "4c", 0.0274, 0.25, 0.1832], ["Ru", "4c", 0.2754, 0.25, 0.8742], ["Al", "4c", 0.1298, 0.25, 0.5507]], "relaxed_in": "r²SCAN", "before_relaxation": {"source": "a calculated one from the Alexandria database", "space_group": "Pnma", "cell": {"a": 7.235, "b": 4.078, "c": 8.468}, "sites": [["La", "4c", 0.0292, 0.25, 0.1834], ["Ru", "4c", 0.2743, 0.25, 0.8758], ["Al", "4c", 0.133, 0.25, 0.5539]]}}, "values": {"formation_energy_eV_per_atom": -0.506, "energy_above_hull_meV_per_atom": 66, "cohesive_energy_eV_per_atom": 5.11, "band_gap_eV": 0.0, "states_at_fermi_level_per_eV_per_atom": 0.56, "unenhanced_sommerfeld_coefficient_mJ_per_K2_per_mol_of_atoms": 1.32, "density_g_per_cm3": 7.15, "volume_Å3_per_atom": 20.67, "magnetic_order": "none", "dimensions_of_bonding": 3, "is_polar": false, "nearest_neighbours_Å": {"Ru–Al": 2.6, "La–Ru": 2.96}, "neighbours": {"La": "5 Ru (2 at 2.96, 2 at 3.01 and 1 at 3.19 Å), 6 Al at 3.22 to 3.50 Å and 6 La (2 at 3.74, 2 at 3.79 and 2 at 4.03 Å)", "Ru": "4 Al (2 at 2.60, 1 at 2.64 and 1 at 2.95 Å) and 5 La (2 at 2.96, 2 at 3.01 and 1 at 3.19 Å)", "Al": "4 Ru (2 at 2.60, 1 at 2.64 and 1 at 2.95 Å), 2 Al at 2.88 Å and 6 La at 3.22 to 3.50 Å [distorted cuboctahedron]"}, "lowest_mixture_of_other_formulas": [{"formula": "La5Ru3Al2", "space_group": "I2_13", "share_of_atoms": 0.667, "formation_energy_eV_per_atom": -0.475, "structure_is_from": "the Materials Project"}, {"formula": "Ru2Al3", "space_group": "I4/mmm", "share_of_atoms": 0.333, "formation_energy_eV_per_atom": -0.766, "structure_is_from": "the Materials Project"}], "energy_above_that_mixture_meV_per_atom": 66}, "notes_on_the_results": {"notes": ["No lower state came from starting with parallel or opposed spins."]}, "run_times": {"relaxation_and_ground_state": ["The learned potential PET-MAD, first guess at the structure, which DFT may not use (12 atoms): 15 s on 4 vCPUs (AMD EPYC).", "r²SCAN single point, 9 runs (12 atoms): from 11 s (144 k-points, light settings) to 44 s (120 k-points, spin-polarised, light settings) on 4 vCPUs (AMD EPYC), summing to 3.5 min.", "r²SCAN single point, 4 runs: from 8 s (12 atoms, 360 k-points) to 19 s (24 atoms, 72 k-points, spin-polarised, light settings) on 16 vCPUs (AMD EPYC), summing to 53 s.", "r²SCAN relaxation (12 atoms, 168 k-points, 6 steps): 19 s on 16 vCPUs (AMD EPYC).", "r²SCAN single point with band energies (12 atoms, 168 k-points, bands at 186 k-points): 15 s on 16 vCPUs (AMD EPYC).", "Together these used 38 vCPU-minutes."]}}